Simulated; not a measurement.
{"formula": "HfTiNb", "space_group": "C2/m", "property": "relaxed structure and formation energy", "method": {"name": "r²SCAN", "program": "dft", "known_error": "On alloys and other crystals with few anions or none in our tests, it missed measured formation enthalpies by 0.05 eV per atom and volumes by 1.5% on average. Its competing phases and elements may have used any of our builds. Put on one zero, their energies agreed within 0.13 meV per atom in nine of ten, but about one magnetic run in fifty ended in another state."}, "notes": ["A learned potential took the relaxation's first steps, and DFT finished it. No distortion of lower symmetry was looked for, except any that an order of spins or orbitals brings, so the crystal may be unstable against one.", "The values with spin–orbit coupling rest on a further run, with no atom moved. All the others leave it out.", "The hull is built from a list of measured and predicted phases of these elements, in the same method. Most of those were relaxed by a learned potential and then loosely by DFT, which in a few left the potential's cell as it was.", "In our tests the cohesive energies of 22 transition metals missed by 0.4 eV per atom on average, and a compound carries its elements' errors in proportion.", "The states at the Fermi level are averaged over about 0.1 eV.", "The formation energy is relative to hcp Hf, ω-Ti (lower in r²SCAN than its usual form) and bcc Nb.", "Our list of phases has no other structure of this formula, so none was compared."], "structure": {"cell": {"a": 10.082, "b": 4.706, "c": 5.932, "beta": 124.72}, "sites": [["Hf", "4i", 0.1709, 0, 0.2619], ["Ti", "4i", 0.4667, 0, 0.2209], ["Nb", "4i", 0.1422, 0, 0.7426]], "relaxed_in": "r²SCAN", "before_relaxation": {"source": "a calculated one from the Alexandria database", "space_group": "C2/m", "cell": {"a": 10.117, "b": 4.717, "c": 5.919, "beta": 124.82}, "sites": [["Hf", "4i", 0.1709, 0, 0.2607], ["Ti", "4i", 0.4692, 0, 0.2221], ["Nb", "4i", 0.1446, 0, 0.7424]]}}, "values": {"formation_energy_eV_per_atom": 0.061, "energy_above_hull_meV_per_atom": 69, "cohesive_energy_eV_per_atom": 5.77, "band_gap_eV": 0.0, "states_at_fermi_level_per_eV_per_atom": 1.05, "unenhanced_sommerfeld_coefficient_mJ_per_K2_per_mol_of_atoms": 2.48, "density_g_per_cm3": 9.17, "volume_Å3_per_atom": 19.28, "magnetic_order": "none", "formation_energy_with_spin_orbit_eV_per_atom": 0.057, "band_gap_with_spin_orbit_eV": 0.0, "states_at_fermi_level_with_spin_orbit_per_eV_per_atom": 1.05, "dimensions_of_bonding": 3, "is_polar": false, "nearest_neighbours_Å": {"Ti–Nb": 2.66, "Hf–Nb": 2.93}, "neighbours": {"Hf": "5 Nb at 2.93 to 3.14 Å, 6 Ti at 3.04 to 3.34 Å and 3 Hf (1 at 3.06 and 2 at 3.31 Å)", "Ti": "5 Nb (2 at 2.66, 1 at 2.86 and 2 at 3.46 Å), 2 Ti at 2.98 and 3.05 Å and 6 Hf at 3.04 to 3.34 Å", "Nb": "5 Ti (2 at 2.66, 1 at 2.86 and 2 at 3.46 Å), 3 Nb (1 at 2.67 and 2 at 3.47 Å) and 5 Hf at 2.93 to 3.14 Å"}, "lowest_mixture_of_other_formulas": [{"formula": "HfTi2", "space_group": "P6/mmm", "share_of_atoms": 0.5, "formation_energy_eV_per_atom": -0.017, "structure_is_from": "OQMD"}, {"formula": "Nb", "share_of_atoms": 0.333}, {"formula": "Hf", "share_of_atoms": 0.167}], "energy_above_that_mixture_meV_per_atom": 69}, "notes_on_the_results": {"notes": ["No lower state came from starting with parallel or opposed spins."]}, "run_times": {"relaxation_and_ground_state": ["The learned potential PET-MAD, first guess at the structure, which DFT may not use (6 atoms): 12 s on 4 vCPUs (AMD EPYC).", "r²SCAN single point, 15 runs (6 atoms): from 14 s (75 k-points, spin-polarised) to 55 s (288 k-points, spin-polarised, light settings) on 4 vCPUs (Intel Xeon), summing to 8.5 min.", "r²SCAN single point, 4 runs (12 atoms, 144 k-points, spin-polarised, light settings): 10 to 30 s each on 16 vCPUs, summing to 74 s.", "r²SCAN relaxation (6 atoms, 384 k-points, 6 steps): 9 s on 16 vCPUs (AMD EPYC).", "r²SCAN single point with band energies (6 atoms, 400 k-points, bands at 482 k-points): 11 s on 16 vCPUs (AMD EPYC).", "r²SCAN single point with density of states (6 atoms, 144 k-points, 1,152-point k-mesh for the density of states): 7 s on 16 vCPUs (AMD EPYC).", "r²SCAN+SOC single point with density of states (6 atoms, 144 k-points, 1,152-point k-mesh for the density of states): 18 s on 16 vCPUs (AMD EPYC).", "Together these used 66 vCPU-minutes."]}}